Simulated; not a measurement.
{"formula": "VCr2Fe", "space_group": "F-43m", "property": "magnetic ground state among collinear orders", "method": {"name": "r²SCAN", "program": "dft", "known_error": "On metals of V to Ni other than oxides and halides in our tests, it told rightly whether a magnet has a net moment or is an antiferromagnet in 82 of 96, made strong magnets' net moments 14% too large on average, and gave moments to 13 of 22 that have no magnetic order. Its competing phases and elements may have used any of our builds. Put on one zero, their energies agreed within 0.13 meV per atom in nine of ten, but about one magnetic run in fifty ended in another state."}, "notes": ["The moments are spins alone, and a site's is that within a sphere whose radius is about 0.4 of its atom's shortest bond.", "A label such as Cr1 counts that element's sites, in the structure's order.", "The polarisation is averaged over about 0.1 eV.", "Moments that are too large can reverse the polarisation's sign, as they do in iron.", "r²SCAN puts the magnetic metals Cr, Fe and Co too low in energy beside many of their compounds, so one that has been made can seem unstable, most of all where that element is among its competing phases.", "In our tests r²SCAN made most magnetic metals' net moments too large, a few by over half. A weak moment can be several times too large, and even a large one may not be real."], "caution": "Some of these results are doubtful; see the notes after them.", "structure": {"cell": {"a": 5.921}, "sites": [["V", "4a", 0, 0, 0], ["Cr", "4b", 0.5, 0.5, 0.5], ["Cr", "4c", 0.25, 0.25, 0.25], ["Fe", "4d", 0.75, 0.75, 0.75]], "relaxed_in": "r²SCAN", "starting_structure": "a calculated one from the Open Quantum Materials Database"}, "values": {"magnetic_order": "ferrimagnetic", "kind_of_order_is_decided_in_this_method": true, "net_moment_μB_per_formula_unit": 0.89, "magnetisation_T": 0.2, "site_moments_μB": {"V": -1.54, "Cr1": -2.44, "Cr2": 2.42, "Fe": 2.86}, "spin_polarisation_at_fermi_level_percent": 62, "list_of_orders": [{"order": "the ground state's order (spins opposed in all of the Cr2–V pairs at 2.56 Å and all of the Fe–V pairs at 2.56 Å)", "energy_meV_per_magnetic_atom": 0}, {"order": "spins opposed in 3/4 of the Cr2–V pairs at 2.56 Å and 3/4 of the Fe–V pairs at 2.56 Å (0.9 μB on V)", "energy_meV_per_magnetic_atom": 158}, {"order": "spins opposed in half of the Fe–V pairs at 2.56 Å (0.2 μB on V and 1.3 μB on only half of the Cr)", "energy_meV_per_magnetic_atom": 219}]}, "ground_state": {"method": "r²SCAN", "program": "dft", "energy_above_hull_meV_per_atom": 118}, "notes_on_the_results": {"notes": ["By their coarse meshes of k-points, the list's energies can be several meV off.", "Spins are opposed in all of the Cr1–Cr2 pairs at 2.56 Å and in all of the Cr1–Fe pairs at 2.56 Å.", "This is the lowest state found from 21 collinear starts. The list's distances and energies, per V or Cr or Fe atom, are from rougher runs with fewer k-points, on the structure relaxed from parallel spins. Some spins of a parallel start turned over by themselves, so there is no relaxed parallel state to compare with. The list leaves out further states, from +230 up."]}}